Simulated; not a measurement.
{"property": "core-level binding energies and their shifts (XPS)", "surface": "Ru(0001), with a quarter layer of O in hcp hollows (2×2)", "species": "Ti(NMe2)4 (tetrakis(dimethylamido)titanium), adsorbed whole. Its Ti is bonded to 1 O of the surface; 2 of its N are each bonded to 1 Ru of the surface.", "structure_from": "r²SCAN+rVV10 in our DFT code relaxed it, after a search with a learned potential. It's the lowest structure found in which the adsorbate stays whole, and its reactions, which may lead lower, weren't searched for. In that functional it lies at -2.59 eV from the clean slab and the free adsorbate.", "series": ["Core levels after adsorption of compounds of Ti on Ru(0001), with a quarter layer of O in hcp hollows (2×2), changing the ligands", "Core levels after adsorption of the compounds M(NMe2)4 on Ru(0001), with a quarter layer of O in hcp hollows (2×2), changing the central atom M", "Core levels after adsorption of Ti(NMe2)4 on metals with adsorbed O, changing the metal, with its usual cover of O", "Core levels after adsorption of Ti(NMe2)4 on the metals, nitrides and oxides that meet in selective deposition, changing the surface", "Core levels after adsorption of Ti(NMe2)4 on Ru(0001), changing how the surface is ended"], "slab": "The slab was cut from the bulk crystal, with 4 atomic layers. The lowest 2 are held at the bulk's places. Here its cell has 64 Ru, 4 O, Ti, 8 C, 4 N and 24 H in all, on 1.01 nm², which makes 0.99 of the added species per nm².", "definition": "A binding energy is the energy that takes one electron out of that atom's core shell, with the other electrons relaxed and the nuclei held, as in the main line of an X-ray photoelectron spectrum (XPS). It counts from the Fermi level. For a shift from a gas, the clean face's work function is added. A shift is this line less the other, so that a positive one is a higher binding energy. Its initial-state part is the change in the depth of the shell's Kohn–Sham level without a hole, and its final-state part is the rest, which is negative where the hole is better screened. Satellites, multiplets and vibrations are left out.", "method": "Plane-wave PAW DFT in VASP 6.6.1, in r²SCAN, RPBE and PBEsol, all on that one structure, with a cutoff of 450 eV, real-space projectors, Gaussian smearing of 0.15 eV, a shifted 3×3 mesh, and the Coulomb kernel cut off across the vacuum. The PAW files are Ru, O, Ti_sv, C, N_GW and H. Each energy is the difference of two self-consistent total energies, with and without the hole (ΔSCF). The hole is spherical and has no spin, and the rest of the core is frozen. The runs have no spin. The electron goes to the Fermi level. Our own classical correction, for a charge and its mirror image with the calculated dipole, takes out the repulsion of the hole's periodic images. Charges are Bader's, from critic2, and count the hole's own. They're only a rough guide to a shift, since a hole makes its atom's basin swell, and the border between two atoms of one element moves easily. So a species' gain of Bader electrons overstates what the hole draws from the slab, most of all where its atom is bonded to the surface. A bond here is a distance within about 0.4 Å of the sum of two covalent radii.", "scale": "The calculation gives only differences, so each functional is made to match one measured line of each element, which no shift depends on: Ti 2p3/2 at 453.8 eV from the Fermi level in titanium (as given by the X-Ray Data Booklet); N 1s at 405.52 eV in NH3 gas (as given by Jana and Herbert, 2023); C 1s at 290.84 eV in CH4 gas (as given by Wang and Chong, 2025); Ru 3d5/2 at 280 eV from the Fermi level in ruthenium (as given by the X-Ray Data Booklet); O 1s at 539.9 eV in H2O gas (as given by Ozaki et al., 2016).", "known_errors": "Our lab check was on faces of metals, clean and with atoms or small molecules. r²SCAN missed 19 measured shifts of the substrate's own top atoms by 0.07 eV on average, or 20% of their mean size (RPBE by 0.06 eV and PBEsol by 0.06 eV), and by 0.1 at most, and had the right sign in 15 of the 15 of 0.2 eV or more. It missed 34 binding energies by 0.20 eV on average, or 0.05% (RPBE by 0.26 eV and PBEsol by 0.27 eV), and by 0.7 at most. In a change of those from one species or surface to another it missed by 0.29 eV, or 23% of the changes' mean size. That met our own marks. It had no case like this one, with such a species on this sort of substrate, so these values' errors may be larger. A transition metal's own line in a compound is less sure: r²SCAN missed 6 measured shifts of Ti, Cr, Fe and Co between gases by 0.45 eV on average, or 18% (HSE06 by 0.30 eV). The scale of Ti is set in a metallic crystal, and carries over to other materials less well. On such scales r²SCAN's binding energies of gases were off from measurements by -0.1 to +0.1 eV for Sn, -1.2 to -0.3 eV for Ti, -1.1 to -0.3 eV for Cr, +0.3 to +0.4 eV for Fe and +0.2 to +0.9 eV for Co (at most 0.3%), and no other element was tested. A distance between such a line and another element's has that error too, and shifts between like compounds should be surer. On the molecules by which we chose the PAW files, r²SCAN's shifts differed on average from those of all-electron PySCF, whose whole core relaxes, by 0.09 eV for Ti (3%; 3 molecules; 0.10 eV in the final-state part alone), 0.04 eV for N (1%; 8 molecules; 0.02 eV in the final-state part alone), 0.05 eV for C (1%; 10 molecules; 0.03 eV in the final-state part alone), 0.34 eV for Ru (5%; 3 molecules; 0.07 eV in the final-state part alone) and 0.03 eV for O (2%; 8 molecules; 0.05 eV in the final-state part alone). In tests on Al, Cu or Ru, a line moved by 0.02 eV on average and 0.07 at most with the holes twice as far apart, at the same coverage (6 holes, in PBEsol); by 0.01 eV on average and 0.02 at most with a finer k-mesh (6 holes, in PBEsol); by 0.04 eV on average and 0.14 at most with a cutoff of 600 eV and exact projectors (6 holes, in r²SCAN). At the top of a tall species the holes' distance moved one by 0.11 eV. No thicker slab of a metal was tested. No shift of a surface species from a free molecule was checked against measurements, and such a one also has the error of the face's vacuum level. The lines are for this coverage, and include the field of the species in the other cells. In three PBEsol tests outside metals, a quarter of the coverage moved a line by 0.14 to 0.37 eV, or 14 to 27% of the species' change to the vacuum level. A line also depends on its structure: bonds 0.02 Å shorter moved one molecule's Hf 4f by 0.22 eV.", "substrate": {"about": "Its own lines are of a hole in a supercell of 96 atoms of the bulk crystal, at the slab's calculated lattice. The scales' crystals have lattices of their own, so even a pure metal's line can differ a little from the one that sets its scale.", "binding_energy_eV": {"Ru 3d5/2": {"r²SCAN": 279.99, "RPBE": 280.0, "PBEsol": 279.99}}, "clean_face's_work_function_eV": {"r²SCAN": 5.21, "RPBE": 5.02, "PBEsol": 5.3}, "work_function_with_the_species_in_r²SCAN_eV": 3.21}, "lines": [{"line": "Ti 2p3/2", "atom": "Ti1", "which_is": "Ti in Ti(NMe2)4, bonded to 4 N, and to O of the surface", "atoms_like_it_with_itself": 1, "bond_lengths_ang": {"N": [1.9, 1.9, 2.14, 2.15], "surface O": [1.97]}, "height_over_the_clean_face's_outermost_heavy_atom_ang": 1.8, "doubt": "So cases with and without spin compare poorly.", "binding_energy_eV": {"RPBE": 455.35, "PBEsol": 455.26}, "shifts": [{"from": "free Ti(NMe2)4's Ti bonded to 4 N", "eV": {"r²SCAN": 0.1, "RPBE": -0.02, "PBEsol": 0.26}, "initial-state_part_in_r²SCAN_eV": 2.75, "final-state_part_in_r²SCAN_eV": -2.65}], "in_r²SCAN": {"bader_charge_without_and_with_the_hole_e": [2.07, 1.72], "species'_gain_of_bader_electrons_with_the_hole": 1.03, "correction_for_the_hole's_images_already_included_eV": 0.0}}, {"line": "N 1s", "atom": "N2", "which_is": "N in Ti(NMe2)4, bonded to 2 C and Ti, and to Ru of the surface", "atoms_like_it_with_itself": 2, "bond_lengths_ang": {"C": [1.46, 1.47], "Ti": [2.15], "surface Ru": [2.22]}, "height_over_the_clean_face's_outermost_heavy_atom_ang": 1.2, "binding_energy_eV": {"r²SCAN": 398.03, "RPBE": 398.07, "PBEsol": 398.22}, "shifts": [{"from": "free Ti(NMe2)4's N bonded to 2 C and Ti", "eV": {"r²SCAN": 0.4, "RPBE": 0.32, "PBEsol": 0.52}, "initial-state_part_in_r²SCAN_eV": 2.7, "final-state_part_in_r²SCAN_eV": -2.3}], "in_r²SCAN": {"bader_charge_without_and_with_the_hole_e": [-1.16, -1.17], "species'_gain_of_bader_electrons_with_the_hole": 0.64, "range_of_the_like_atoms'_initial-state_shifts_from_this_one_eV": [0.0, 0.05], "correction_for_the_hole's_images_already_included_eV": -0.02}}, {"line": "C 1s", "atom": "C3", "which_is": "C in Ti(NMe2)4, bonded to 3 H and N", "atoms_like_it_with_itself": 8, "bond_lengths_ang": {"H": [1.1, 1.1, 1.1], "N": [1.44]}, "height_over_the_clean_face's_outermost_heavy_atom_ang": 1.9, "binding_energy_eV": {"r²SCAN": 285.23, "RPBE": 285.18, "PBEsol": 285.13}, "shifts": [{"from": "free Ti(NMe2)4's C bonded to 3 H and N (the mean of 8 such atoms, at 290.83 eV in r²SCAN, which lie from 290.77 to 290.88)", "eV": {"r²SCAN": -0.39, "RPBE": -0.54, "PBEsol": -0.36}, "initial-state_part_in_r²SCAN_eV": 1.89, "final-state_part_in_r²SCAN_eV": -2.28}], "in_r²SCAN": {"bader_charge_without_and_with_the_hole_e": [0.35, -0.77], "species'_gain_of_bader_electrons_with_the_hole": 0.54, "range_of_the_like_atoms'_initial-state_shifts_from_this_one_eV": [-0.25, 0.32], "correction_for_the_hole's_images_already_included_eV": -0.03}}, {"line": "N 1s", "atom": "N4", "which_is": "N in Ti(NMe2)4, bonded to 2 C and Ti", "atoms_like_it_with_itself": 2, "bond_lengths_ang": {"C": [1.44, 1.45], "Ti": [1.9]}, "height_over_the_clean_face's_outermost_heavy_atom_ang": 2.6, "binding_energy_eV": {"r²SCAN": 398.12, "RPBE": 398.1, "PBEsol": 398.24}, "shifts": [{"from": "free Ti(NMe2)4's N bonded to 2 C and Ti", "eV": {"r²SCAN": 0.49, "RPBE": 0.36, "PBEsol": 0.54}, "initial-state_part_in_r²SCAN_eV": 2.26, "final-state_part_in_r²SCAN_eV": -1.77}], "in_r²SCAN": {"bader_charge_without_and_with_the_hole_e": [-1.25, -1.19], "species'_gain_of_bader_electrons_with_the_hole": 0.69, "range_of_the_like_atoms'_initial-state_shifts_from_this_one_eV": [0.0, 0.12], "correction_for_the_hole's_images_already_included_eV": -0.05}}, {"line": "Ru 3d5/2", "atom": "Ru5", "which_is": "surface Ru bonded to O and 9 Ru, and to N of the species", "atoms_like_it_with_itself": 2, "bond_lengths_ang": {"O": [2.08], "Ru": "2.51 to 3.02", "species N": [2.22]}, "height_over_the_clean_face's_outermost_heavy_atom_ang": -0.9, "binding_energy_eV": {"r²SCAN": 280.18, "RPBE": 280.16, "PBEsol": 280.18}, "shifts": [{"from": "the substrate's own line", "eV": {"r²SCAN": 0.18, "RPBE": 0.16, "PBEsol": 0.18}, "initial-state_part_in_r²SCAN_eV": 0.18, "final-state_part_in_r²SCAN_eV": 0.0}], "in_r²SCAN": {"bader_charge_without_and_with_the_hole_e": [0.3, 0.0], "correction_for_the_hole's_images_already_included_eV": 0.0}}, {"line": "O 1s", "atom": "O6", "which_is": "surface O bonded to 3 Ru, and to Ti of the species", "atoms_like_it_with_itself": 1, "bond_lengths_ang": {"Ru": [1.98, 2.08, 2.08], "species Ti": [1.97]}, "height_over_the_clean_face's_outermost_heavy_atom_ang": 0.1, "binding_energy_eV": {"r²SCAN": 530.86, "RPBE": 530.91, "PBEsol": 531.16}, "in_r²SCAN": {"bader_charge_without_and_with_the_hole_e": [-1.04, -0.73], "correction_for_the_hole's_images_already_included_eV": 0.0}}], "agreement_of_the_functionals": {"shifts_whose_sign_they_agree_on": 4, "shifts_whose_sign_they_disagree_on": 0, "other_shifts_within_0.1_eV_of_zero_in_one_or_more": 1, "their_mean_span": "0.17 eV, or 55% of the shifts' mean size"}, "clean_face's_top_atoms'_binding_energies_in_r²SCAN_eV": ["O bonded to 3 Ru, 0.0 Å deep: 530.12", "Ru bonded to O and 9 Ru, 1.1 Å deep: 280.10", "Ru bonded to 9 Ru, 1.2 Å deep: 279.49", "Ru bonded to 12 Ru, 3.2 Å deep: 280.20"], "structure": {"about": "In Å, with z along the outward normal. The atoms with lines are numbered, and the rest of the species and the slab's nearest atoms follow.", "cell_ang": [[10.788, 0.0, 0.0], [-5.394, 9.343, 0.0], [0.0, 0.0, 23.0]], "atoms": ["Ti1 0.00 0.00 0.00", "N2 0.99 -1.81 -0.59", "C3 2.67 1.34 0.04", "N4 1.48 0.94 0.75", "Ru5 -0.65 1.33 -2.74", "O6 -0.77 -0.49 -1.74", "C -2.57 1.54 -0.36", "N -1.13 1.71 -0.60", "C -0.72 2.97 0.04", "H -2.77 1.32 0.70", "H -3.13 2.44 -0.62", "H -2.97 0.66 -0.92", "H -1.32 3.81 -0.33", "H 0.33 3.17 -0.16", "H -0.88 2.90 1.13", "C -0.53 -1.07 2.74", "N -1.03 -0.74 1.42", "C -2.33 -1.34 1.18", "H -0.57 -2.16 2.90", "H 0.51 -0.76 2.86", "H -1.13 -0.60 3.53", "H -2.65 -1.22 0.15", "H -3.10 -0.89 1.83", "H -2.31 -2.42 1.40", "C 2.28 -2.07 0.05", "C 0.12 -2.96 -0.33", "H 3.00 -1.29 -0.18", "H 2.70 -3.03 -0.27", "H 2.14 -2.11 1.15", "H -0.87 -2.83 -0.81", "H 0.58 -3.90 -0.68", "H -0.07 -3.08 0.74", "C 1.42 1.57 2.05", "H 0.46 1.40 2.53", "H 2.21 1.19 2.71", "H 1.56 2.66 1.96", "H 2.73 0.82 -0.93", "H 2.70 2.42 -0.14", "H 3.59 1.05 0.57", "Ru -2.07 -1.24 -3.03", "Ru 0.86 -1.28 -2.75", "O 2.07 -5.07 -1.83", "Ru -3.31 1.16 -3.06", "Ru 2.06 1.15 -3.03", "Ru -0.61 -3.51 -3.06", "Ru -1.89 3.50 -3.02", "Ru 0.67 3.48 -2.99", "O -6.00 -0.39 -1.82", "O -3.30 -5.07 -1.81", "Ru -1.93 1.94 -5.07", "Ru 0.71 1.93 -5.05", "Ru 2.12 -3.44 -3.02", "Ru 3.39 -1.23 -3.00", "Ru -0.60 -0.39 -5.07", "Ru -0.62 -8.09 -2.97", "Ru 0.64 -5.90 -2.98", "Ru -1.88 -5.90 -2.97", "Ru -4.58 -1.23 -2.97", "Ru -3.32 -3.42 -2.96", "Ru -0.61 5.84 -3.09"]}, "run_times": ["the ground state of a slab in VASP, in PBEsol and then RPBE and then r²SCAN (105 atoms): 1,766 s on 16 vCPUs (AMD EPYC).", "a core hole of a slab in VASP, in PBEsol and then RPBE and then r²SCAN, 6 runs (105 atoms): 1,785 to 2,736 s each on 16 vCPUs (AMD EPYC, Intel Xeon)."]}